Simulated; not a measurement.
{"formula": "Zn3TeS2", "space_group": "Cc", "property": "point defect", "of": {"defect": "Ce on Zn's site", "site": ["Zn", "4a", 0.0364, 0.2355, 0.5024]}, "method": {"name": "HSE06 supercell at one k-point, with the atoms held where r²SCAN left them after a search in PBEsol, and corrected for its size", "program": "VASP 6.6.1, with our DFT code for the band gap and the permittivities, and pydefect 0.10.1 for the correction", "known_error": "Levels of a 4f shell weren't checked against measurement, but in r²SCAN Eu's lay 1.1 and 2.9 eV nearer the valence band, in two crystals, than an empirical model of spectra puts them."}, "notes": ["Where Ce has a partly filled d or f shell, its levels are less sure, since its structures and spins come from semilocal functionals, and a hybrid too can misplace such a shell. Spin–orbit coupling is left out, though it is strong in the f shell of Ce.", "Only the nearest neighbours are listed, so longer bonds may be left out.", "The remaining notes are on the crystal's structure and ground state.", "The gap in r²SCAN is typically 20 to 30% too narrow, by our tests."], "caution": "Some of these results are doubtful; see the notes after them.", "values": {"host_band_gap_eV": 2.58, "stable_charges": [1, 0], "further_charges_may_be_stable": true, "transition_levels": [{"charges": "+1/0", "above_valence_band_eV": null, "below_conduction_band_eV": null}]}, "structure": {"cell": {"a": 6.892, "b": 11.947, "c": 6.883, "beta": 109.35}, "sites": [["Zn", "4a", 0, 0.0813, 0], ["Zn", "4a", 0.0364, 0.2355, 0.5024], ["Zn", "4a", 0.0448, 0.3992, 0.0326], ["Te", "4a", 0.4021, 0.0859, 0.1348], ["S", "4a", 0.4005, 0.2568, 0.6369], ["S", "4a", 0.4021, 0.4171, 0.1359]], "relaxed_in": "r²SCAN", "starting_structure": "a calculated one from the Alexandria database"}, "ground_state": {"method": "r²SCAN", "program": "our DFT code", "energy_above_hull_meV_per_atom": 42, "magnetic_order": "none"}, "notes_on_the_results": {"notes": ["Charges from +2 to 0 were calculated, in a supercell of 48 atoms whose images lie 10.5 Å apart. There, at one mean-value k-point, away from Γ, VASP relaxed eleven defect structures with PBEsol, and then, with r²SCAN, the best at each charge that the defect held. A relaxation stops, often at its first step in the second functional, once it is predicted to gain under 4 meV more in the first or 8 meV in the second, and that gain is counted. One that runs out of steps may have up to 50 meV left. The size correction (after Kumagai and Oba) uses a static permittivity of 9.6 to 9.7 by axis. Of three sites it is on the one that is lowest at a charge of +2, by 0.25 and 0.77 eV in PBEsol. Its other charges were started only there, and on another site its levels may differ.", "VASP then ran HSE06 on three of the defect's structures and on the perfect cell, with the atoms held. Those are the states that were stable in r²SCAN or might become so, with any other spin that lay lowest in PBEsol but that neither of the two could hold, and the hybrid hasn't tested any other charge. The valence-band top is the perfect cell's highest level, moved by r²SCAN's step from its k-point to the true top, and the gap of 2.6 eV is HSE06's by our DFT code. These values leave out spin–orbit coupling, which narrows the ground state's gap by 0.10 eV.", "As the Fermi level rises through the gap, the defect's charge goes from +1 to 0. (+1/0) isn't settled: at a charge of 0, a further electron may well be held like the one before it, but this method can't show by how much. It isn't known whether the defect can turn negative.", "Counting from the valence-band top, the study from r²SCAN's energies, in the same gap, has (+1/0) at 2.44 eV.", "At a charge of +1, with one unpaired electron and 98% of the atoms' spin on one Ce, it has 4 S at 2.69 to 3.58 Å, 1 Zn at 3.27 Å and 2 Te at 3.28 to 3.58 Å, where Zn had 3 S at 2.37 Å and 1 Te at 2.61 Å, and lies 1.0 Å off the site.", "These further numbers aren't settled. By HSE06's own states, at +2, +1 and 0, (+1/0) lies 0.17 eV inside the conduction band.", "HSE06 often makes so wide a gap too narrow, by a few tenths of an eV or, in the widest, by over 2 eV, so levels may lie further from one edge or both than is given, and one just inside the true gap may be missed."]}, "run_times": {"this_property": ["Our DFT code, r²SCAN single point (12 atoms, 36 k-points): 11 s on 4 vCPUs (Intel Xeon 6975P-C).", "Our DFT code, HSE06 single point (12 atoms, 36 k-points): 83 s on 16 vCPUs (Intel Xeon).", "Our DFT code, r²SCAN single point with band energies (12 atoms, 80 k-points, bands at 4 k-points): 13 s on 4 vCPUs (Intel Xeon 6975P-C).", "Our DFT code, r²SCAN DFPT Γ-point phonons, permittivity and Born charges with their ground state (12 atoms, 4×4×4 k-mesh, further k-points of its own for the field's response): 1.8 min on 16 vCPUs (AMD EPYC).", "pydefect, finite-size charge corrections, 10 runs: 1 to 3 s each on 4 vCPUs, summing to 22 s.", "Its runs, timed or not, include those on the perfect crystal, and the semilocal search for the defect's structures."]}}